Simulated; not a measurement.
{"formula": "Tl3Y3HfS8", "space_group": "R-3m", "property": "refractive index and optical absorption", "method": {"name": "r²SCAN+rVV10 by independent particles, moved to HSE06's gap, without excitons, local fields, phonons or spin–orbit coupling", "program": "dft", "known_error": "In our tests on 54 crystals with direct gaps over 1.2 eV, it missed the refractive index measured below the gap by 3% on average, while Abbe numbers were about a quarter too high, and absorption near the edge was often only half the measured."}, "notes": ["If p, d or f levels of Tl form a band edge, spin–orbit coupling mixes them, which can brighten a weak or forbidden transition, though not one that parity forbids, and can shrink the spread between polarisations.", "The onsets share the error of HSE06's gap. In our tests on 150 semiconductors to which it gave 1 to 4 eV, HSE06 missed the measured gap by 0.3 eV on average, and was up to about 1 eV too narrow in ionic ones.", "Coordinates of k are in the reciprocal axes of the conventional cell.", "The remaining notes are on the crystal's structure and ground state.", "The gap in r²SCAN+rVV10 is typically 20 to 30% too narrow, by our tests."], "caution": "Some of these results are doubtful; see the notes after them.", "values": {"refractive_index_at_long_wavelengths": 2.53, "electronic_permittivity": 6.38, "refractive_index_at_589_nm": 2.72, "refractive_index_at_589_nm_by_polarisation": {"across c": 2.69, "along c": 2.78}, "birefringence_at_long_wavelengths": 0.069, "birefringence_at_589_nm": 0.096, "abbe_number": null, "onset_of_direct_absorption_at_1_per_μm_eV": 2.81, "onset_above_band_gap_eV": 1.02, "onset_of_direct_absorption_at_10_per_μm_eV": 3.29, "direct_absorption_at_589_nm_per_μm": 0.02, "efficiency_of_an_ideal_solar_cell_0.5_μm_thick_by_direct_absorption_percent": 5.6}, "structure": {"cell": {"a": 7.827, "c": 22.537}, "sites": [["Tl", "9d", 0.5, 0, 0.5], ["Y", "9e", 0.5, 0, 0], ["Hf", "3a", 0, 0, 0], ["S", "6c", 0, 0, 0.2667], ["S", "18h", 0.1572, 0.8428, 0.0643]], "relaxed_in": "r²SCAN+rVV10", "starting_structure": "a calculated one from the Alexandria database"}, "ground_state": {"method": "r²SCAN+rVV10", "program": "dft", "energy_above_hull_meV_per_atom": 8, "magnetic_order": "none"}, "notes_on_the_results": {"notes": ["Every transition is moved up by 0.42 eV, which makes the least direct gap 1.80 eV, as in HSE06. That is also its band gap.", "The transition across r²SCAN+rVV10's least direct gap, at the zone-boundary point k = (0, 0, 1.5), is weak: its Kane energy 2|p|²/m is 0.02 eV, as a mean over polarisations (0.00 across c and 0.05 along c). The first transition at that point whose mean Kane energy is 1 eV or more lies 1.16 eV higher.", "Direct absorption that is under 1 per μm, but can still matter in a thick piece, begins at the least direct gap of 1.80 eV.", "Some polarisation reaches 1 per μm at 2.77 eV, and at 2.93 eV all of them do, a spread of 0.17 eV. By axis, it is first reached at 2.77 eV across c and 2.93 eV along c.", "Up to 9 eV, the mean ε₂, smoothed by 0.1 eV, has peaks of 9.6 at 4.3 eV and 9.9 at 5.4 eV.", "Light of 589 nm lies above the direct gap, so the index there is the real part of a complex one, which we haven't tested and which can change fast with the wavelength. The mean index rises by 0.1926 from 656 to 486 nm, for an Abbe number of 8.9, which doesn't count, since the crystal absorbs at or near those wavelengths.", "Sunlight (AM1.5G) offers 19.8 mA/cm² above the band gap of 1.80 eV, of which a film 500 nm thick on a mirror, with no reflection at its front, absorbs 4.2. With only the radiative loss of a perfect absorber with that gap, a film's efficiency would be 5.6%.", "Spin–orbit coupling, which is left out, narrows the least direct gap by 0.05 eV, and may move the onsets by as much."]}, "run_times": {"this_property": ["HSE06 single point (15 atoms, 50 k-points): 14 s on 16 vCPUs (AMD EPYC).", "r²SCAN+rVV10 single point with independent-particle optics (15 atoms, 50 k-points, 165 bands, k·p interpolation between the k-points): 69 s on 4 vCPUs (Intel Xeon).", "r²SCAN+rVV10 single point with independent-particle optics (15 atoms, 50 k-points, 1 k-point for the optics, 44 empty bands): 32 s on 4 vCPUs (Intel Xeon).", "Together these used 10 vCPU-minutes."]}}